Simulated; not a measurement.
{"formula": "Rb2ZnBr4", "space_group": "Pnma", "property": "surface energy and band edges", "of": {"face": "(1 0 0)", "termination": "RbBr, with Rb at 1.38 Å beneath it as cut"}, "method": {"name": "r²SCAN+rVV10 on a slab", "program": "dft"}, "notes": ["The cut isn't flat, but goes round some atoms.", "The cut breaks 18.2 Rb–Br (3.45 to 3.91 Å) bonds per nm², for the two new faces together.", "The slab is bare and stoichiometric. A learned potential (PET-OMat) chose its cut and starting positions, from which r²SCAN+rVV10 relaxed it, with its middle held.", "The remaining notes are on the crystal's structure and ground state.", "The gap of a halide in r²SCAN+rVV10 is typically 25 to 35% too narrow, by our tests."], "caution": "Some of these results are doubtful; see the notes after them.", "values": {"surface_energy_J_per_m2": null, "ionisation_energy_eV": null, "electron_affinity_eV": null}, "structure": {"cell": {"a": 9.66, "b": 7.488, "c": 13.178}, "sites": [["Rb", "4c", 0.0207, 0.25, 0.1707], ["Rb", "4c", 0.3778, 0.25, 0.9163], ["Zn", "4c", 0.2741, 0.25, 0.5763], ["Br", "4c", 0.0205, 0.25, 0.9082], ["Br", "4c", 0.1849, 0.25, 0.4055], ["Br", "8d", 0.1746, 0.5079, 0.6548]], "relaxed_in": "r²SCAN+rVV10", "starting_structure": "a calculated one from the Materials Project", "slab": {"atoms": 84, "thickness_A": 29.0, "surface_cell": {"a": 7.49, "b": 13.18, "gamma": 90.0}}}, "ground_state": {"method": "r²SCAN+rVV10", "program": "dft", "energy_above_hull_meV_per_atom": 0, "magnetic_order": "none"}, "notes_on_the_results": {"notes": ["More than 3.5 Å below the face, neighbouring atoms move 0.9 Å against each other as the slab relaxes, so it may no longer be a piece of this crystal. So its figures are unreliable, and none is given as a value.", "The remaining notes are on the crystal's structure and ground state.", "The crystal's relaxation began in space group Pna2_1 with 28 atoms in the primitive cell, and ended within 0.03 Å of the higher symmetry of space group Pnma."], "on_the_method": {"known_error": "None applies, since it gives no value."}}, "run_times": {"this_property": ["The learned potential PET-OMat, first guess at the structure, which DFT may not use (28 atoms): 11 s on 4 vCPUs (AMD EPYC).", "The learned potential PET-OMat, screening and relaxations of candidate slabs, 4 runs: from 1.9 min (at most 128 atoms, 1 face) to 7.9 min (at most 128 atoms, 12 faces) on 16 vCPUs, summing to 16 min.", "r²SCAN+rVV10 relaxation in a fixed cell, 8 runs (cell with vacuum): from 21 s (28 atoms, 6 k-points, 5 steps) to 4.4 min (84 atoms, 6 k-points, 9 steps) on 16 vCPUs, summing to 12 min.", "r²SCAN+rVV10 single point, 10 runs: from 16 s (28 atoms, 24 k-points) to 1.7 min (84 atoms, 6 k-points, cell with vacuum) on 16 vCPUs, summing to 8.5 min.", "r²SCAN+rVV10 single point, 3 runs (28 atoms): from 41 s (18 k-points) to 53 s (4 k-points, cell with vacuum) on 4 vCPUs (Intel Xeon), summing to 2.3 min.", "r²SCAN+rVV10 single point with band energies, 4 runs (cell with vacuum): from 1.8 min (84 atoms, 6 k-points, bands at 12 k-points) to 3.8 min (84 atoms, 6 k-points, bands at 17 k-points) on 16 vCPUs, summing to 10 min.", "r²SCAN+rVV10 single point with band energies, 2 runs (28 atoms, bands at 1 k-point): 28 s (8 k-points) and 42 s (12 k-points) on 4 vCPUs (Intel Xeon).", "HSE06 single point with band energies (28 atoms, 8 k-points, bands at 1 k-point): 39 s on 32 vCPUs (Intel Xeon).", "HSE06 single point, 2 runs (cell with vacuum): 30 s (28 atoms, 4 k-points) and 66 s (56 atoms, 2 k-points) on 16 vCPUs (AMD EPYC).", "Together these used 14 vCPU-hours.", "These runs were for 4 cuts of its faces together."]}}